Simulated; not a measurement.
{"formula": "PrCoSb2", "space_group": "P4/nmm", "property": "surface energy and work function", "of": {"face": "(1 0 0)", "termination": "PrCoSb2, with PrCoSb2 at 2.20 Å beneath it as cut"}, "method": {"name": "r²SCAN on a slab", "program": "our DFT code", "known_error": "In our r²SCAN tests on four faces of Fe and Ni, work functions were 0.25 to 1.0 eV too low, and Fe's mean surface energy matched measurement; other magnets' are untested."}, "notes": ["The slab was started in the crystal's magnetic order, and no other was tried at the face.", "The surface stress is rough: in our test on one face of a metal, it went from 0.8 to 1.9 N/m with the mesh and the thickness.", "The moments are sizes, for each element's outermost atoms, however deep those lie. Each is within a sphere whose radius is about 0.4 of its atom's shortest bond, so a change in that bond at the face changes the value by that alone.", "The cut breaks 13.7 Pr–Sb (3.29 to 3.41 Å), 4.6 Co–Sb (2.54 to 2.57 Å), 4.6 Pr–Co (3.22 to 3.28 Å), 4.6 Sb–Sb (3.09 to 3.12 Å) and 1.1 Co–Co (3.03 Å) bonds per nm², besides 2.3 Co–Co (3.12 Å) contacts, for the two new faces together.", "The slab is bare and stoichiometric. A learned potential (PET-OMat) chose its cut and starting positions, from which r²SCAN relaxed it. A reconstruction may have been missed, and no other thickness was tried.", "The values leave out spin–orbit coupling.", "The remaining notes are on the crystal's structure and ground state.", "Pr is calculated as trivalent, with its 4f electrons held in the core, so their moment and levels are left out. Its PAW file is pslibrary's, regenerated with an added f projector that was set by agreement with VASP.", "r²SCAN puts the magnetic metals Cr, Fe and Co too low in energy beside many of their compounds, so one that has been made can seem unstable, most of all where that element is among its competing phases.", "The ground state's values with spin–orbit coupling are our DFT code's without it, plus the changes that VASP finds in r²SCAN, since our DFT code can't add it with our PAW files that hold 4f electrons in the core.", "r²SCAN can give a metal moments that are too large, or that the real one lacks, and can choose the wrong order."], "caution": "The crystal's structure or ground state is in some doubt; see the notes after the results.", "values": {"surface_energy_J_per_m2": 0.96, "work_function_eV": 3.8, "tensile_surface_stress_averaged_over_directions_N_per_m": 0.5, "outer_atoms_move_out_from_slab_middle_A": {"Co": -0.22, "Sb": {"least": -0.07, "greatest": 0.21}, "Pr": -0.13}, "moment_within_spheres_of_topmost_atoms_μB": {"Co": 1.52}, "their_moment_within_spheres_in_the_crystal_μB": {"Co": 1.41}}, "structure": {"origin_choice": 2, "cell": {"a": 4.399, "c": 9.953}, "sites": [["Pr", "2c", 0.25, 0.25, 0.2403], ["Co", "2a", 0.75, 0.25, 0], ["Sb", "2b", 0.75, 0.25, 0.5], ["Sb", "2c", 0.25, 0.25, 0.8695]], "relaxed_in": "r²SCAN", "starting_structure": "a calculated one from the Materials Project", "slab": {"atoms": 96, "thickness_A": 13.2, "surface_cell": {"a": 9.95, "b": 17.6, "gamma": 90.0}}}, "ground_state": {"method": "r²SCAN", "program": "our DFT code", "energy_above_hull_meV_per_atom": 88, "magnetic_order_without_4f_moments": "antiferromagnetic"}, "notes_on_the_results": {"notes": ["The remaining notes are on the crystal's structure and ground state.", "In its magnetic order, a distortion strains the crystal by up to 0.2% and shifts atoms by up to 0.04 Å, which is averaged out in the structure that is given."]}, "run_times": {"this_property": ["The learned potential PET-OMat, first guess at the structure, which DFT may not use (32 atoms): 10 s on 4 vCPUs (AMD EPYC).", "The learned potential PET-OMat, screening and relaxations of candidate slabs, 3 runs (at most 96 atoms): from 70 s (1 face) to 98 s (5 faces) on 16 vCPUs, summing to 4.3 min.", "Our DFT code, r²SCAN relaxation in a fixed cell, 2 runs (spin-polarised, cell with vacuum): 3.6 min (64 atoms, 18 k-points, 6 steps) and 14 min (96 atoms, 12 k-points, 7 steps) on 16 vCPUs (AMD EPYC).", "Our DFT code, r²SCAN relaxation in a fixed cell (96 atoms, 12 k-points, spin-polarised, cell with vacuum, 7 steps): 19 min on 32 vCPUs (Intel Xeon).", "Our DFT code, r²SCAN single point, 6 runs (spin-polarised): from 2.8 min (32 atoms, 315 k-points) to 20 min (96 atoms, 20 k-points, cell with vacuum) on 16 vCPUs, summing to 55 min.", "Together these used 31 vCPU-hours.", "These runs were for 3 cuts of its faces together."]}}